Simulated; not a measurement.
{"formula": "NaBaIrH6", "space_group": "F-43m", "property": "lattice thermal conductivity", "of": {"temperature_K": 300}, "method": {"name": "the phonons' Boltzmann equation with three-phonon, four-phonon and isotope scattering, and wave-like tunnelling between branches, on forces from r²SCAN", "program": "The DFT code, phono3py 4.13 and FourPhonon 1.3, with our own scripts for the force constants", "known_error": "In our tests near 300 K, some in PBEsol, crystals that were too anharmonic for this method or had imaginary modes came out at 0.3 to 4 times the measured value."}, "notes": ["The crystal is taken as perfectly ordered, and any mixing of its elements on one kind of site, as in a solid solution, would usually lower the conductivity, and greatly if their masses differ widely.", "Wavevectors q are in the reciprocal axes of the conventional cell.", "The values leave out spin–orbit coupling.", "The remaining notes are on the crystal's structure and ground state.", "The gap in r²SCAN is typically 20 to 30% too narrow, by our tests.", "With spin–orbit coupling a gap in r²SCAN is usually too narrow, so it needn't be nearer the real one than the gap without."], "caution": "Some of these results are doubtful; see the notes after them.", "structure": {"cell": {"a": 7.789}, "sites": [["Na", "4a", 0, 0, 0], ["Ba", "4b", 0.5, 0.5, 0.5], ["Ir", "4c", 0.25, 0.25, 0.25], ["H", "24g", 0.0351, 0.25, 0.25]], "relaxed_in": "r²SCAN", "starting_structure": "a calculated one from the Materials Project"}, "values": {"conductivity_W_per_m_K": null}, "ground_state": {"method": "r²SCAN", "program": "dft", "energy_above_hull_meV_per_atom": 0, "magnetic_order": "none"}, "notes_on_the_results": {"notes": ["The conductivity isn't settled, since the calculation gives its phonons a mean width of 12.9% of their frequencies, which is too wide for the method, whose limit is 8%. That width may be the method's error, since the crystal has stiff bonds, with phonons up to 2032 cm⁻¹, and where such bonds swing, as in a molecular ion, this method can overstate four-phonon scattering. Without four-phonon scattering, whose calculated rates are unsure once they are so high, the mean width would be 4.7%. The fitted force constants give no imaginary phonon.", "The solution itself came to 0.84 W/(m K), as a mean over directions. That and the figures below may be far off, and count as no values. In our tests, crystals that were too anharmonic mostly came out at 0.4 to 0.9 times their measured conductivities, but CuI at 4 times. The force constants were fitted to the forces in 72 randomly displaced supercells, with Born charges found by perturbation theory with r²SCAN.", "The heat capacity is 1.60 MJ/(m³ K). In displacements as large as classical thermal motion's, the cubic forces are 21% of the harmonic ones. The strongest bonds set that figure, which says little of a loosely held atom. Over all the modes, most of which carry little heat, the phonons' widths are on average 12.9% of their frequencies, and would be 4.7% without four-phonon scattering. Four-phonon collisions make 33% of the scattering of those that carry the heat.", "Half of the heat is carried by phonons below 31 cm⁻¹, and nine tenths below 92, in a spectrum that reaches 2032 and whose widest gap runs from 948 to 1641. Half is carried by free paths of over 8.1 nm, in modes that hold 1.1% of the heat capacity. Half is carried by phonons that are faster than 1.8 km/s, and half by those that live longer than 3.4 ps. These medians follow whichever modes still carry the heat, so more scattering can raise them.", "By frequency, in steps of 20 cm⁻¹ from zero, the shares of the heat are 11, 47, 22, 7, 4 and 5%, with 3% above 120. By branch, counted from the lowest at each wavevector, the first 6 carry 17, 31, 42, 2, 0 and 3%, and the other 21 together 5%.", "These are the 8 modes with the largest shares of the heat on this mesh of 1,331 wavevectors, each with its number of equivalent wavevectors, its frequency, speed and lifetime, and their joint share: branch 3 at q = (1/11, 1/11, 1/11), ×8, 23 cm⁻¹, 3.3 km/s, 14 ps, 11.1%; branch 3 at q = (2/11, 0, 0), ×6, 27 cm⁻¹, 3.4 km/s, 17 ps, 9.7%; branch 3 at q = (3/11, 1/11, 1/11), ×24, 42 cm⁻¹, 3.0 km/s, 3.3 ps, 4.4%; branch 2 at q = (1/11, 1/11, 1/11), ×8, 12 cm⁻¹, 1.8 km/s, 17 ps, 3.8%; branch 1 at q = (1/11, 1/11, 1/11), ×8, 12 cm⁻¹, 1.8 km/s, 17 ps, 3.8%; branch 2 at q = (3/11, 1/11, 1/11), ×24, 24 cm⁻¹, 2.0 km/s, 6.2 ps, 3.6%; branch 1 at q = (2/11, 2/11, 0), ×12, 20 cm⁻¹, 1.8 km/s, 10 ps, 2.7%; branch 2 at q = (4/11, 2/11, 0), ×24, 31 cm⁻¹, 1.9 km/s, 5.3 ps, 2.5%. The modes nearest Γ also stand for the longer waves that the mesh misses, so their shares, and those of the lowest frequencies, depend on the mesh. The four-phonon rates are sampled at random, so the lifetime and share of a mode that is scattered mostly that way can be far off.", "It would be 55% higher without four-phonon scattering, the same with one isotope of each element, and 1% lower by relaxation times, which treat every collision as resisting the flow. Tunnelling between modes gives 35% of it, or 0.29 W/(m K), which is left out of the shares of the heat above. Our own correction for the longest sound waves, which phono3py's mesh samples poorly, gives 10% of the conductivity. In grains of 100 nm, whose walls scatter every phonon, it is 0.76 W/(m K), or 90% as much. That includes 0.29 W/(m K) of tunnelling, which was calculated again with the walls' scattering added to the modes' widths. Of the heat in those grains, tunnelling aside, half is carried below 38 cm⁻¹ and nine tenths below 100, and the lowest three branches carry 88%. Tunnelling isn't calculated again for the mean values without four-phonon scattering and with one isotope of each element, but is held at 0.29 W/(m K).", "By the fitted force constants, the lowest optical mode at Γ is 102 cm⁻¹, with 68% of its kinetic energy on Na and 25% on Ir; and the lowest mode of the waves that double the cell, at X, is 43 cm⁻¹, moving the atoms mostly across the wavevector, with 46% of its kinetic energy on Ir, 36% on Ba and 17% on Na. A mode can be low because its atoms are heavy, so these shares needn't show which atom is held most loosely.", "At 300 K its phonons are strongly damped. Heat then also shifts their frequencies, which is left out, and can change the value by a third or more. The widths and the four-phonon share may be too high, and the conductivity too low, since the crystal has stiff bonds, with phonons up to 2032 cm⁻¹, and where such bonds swing, as in a molecular ion, this method can overstate four-phonon scattering. Hydrogen's zero-point motion is large, and its effect on the force constants is left out. In our test, r²SCAN gave LiH 1.5 times its measured conductivity, and NaH 3 times a pressed pellet's.", "A separate calculation of its harmonic spectrum, by frozen waves, found no imaginary mode at its own wavevectors."]}, "run_times": {"this_property": ["Drawing of randomly displaced supercells: 1 s on 4 vCPUs (AMD EPYC).", "r²SCAN single point, 30 runs: from 5 s (45 atoms, 12 k-points) to 12 s (45 atoms, 3×3×3 k-mesh) on 16 vCPUs (AMD EPYC), summing to 3.7 min.", "r²SCAN single point, 46 runs: from 9 s (27 atoms, 18 k-points) to 16 s (45 atoms, 9 k-points) on 4 vCPUs (AMD EPYC), summing to 9.8 min.", "r²SCAN DFPT permittivity and Born charges with their ground state (9 atoms, 4×4×4 k-mesh, further k-points of its own for the field's response): 10 s on 4 vCPUs (AMD EPYC).", "phono3py and FourPhonon, phonon Boltzmann transport with three-phonon scattering and randomly sampled four-phonon processes, after a fit of force constants to given forces (9 atoms, 1,331 three-phonon q-points): 52 s on 16 vCPUs (AMD EPYC).", "Together these used 1.9 vCPU-hours."]}}